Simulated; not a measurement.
{"formula": "MgRh2Ge2", "space_group": "P2_1/m", "property": "orbital make-up of the electronic states", "method": {"name": "r²SCAN, with Löwdin's projections of the states", "program": "our DFT code", "known_error": "In our tests on 61 crystals, our DFT code and VASP agreed within 0.05 eV on a centre and 1 point on a share nine times in ten, but another choice of orbitals often changes a share by 10 to 60% of itself, and typically moves a centre by 0.1 eV, or by 0.3 for an early metal's d and 0.7 for a metal's p."}, "notes": ["Our DFT code projects the states on free atoms' orbitals, made orthogonal by Löwdin's method, and our own script averages over energy, so counts and shares are approximate.", "A shell's centre is the mean energy of the middle 80% of its filled states, over all its element's atoms, and its marks are the means around their 10% and 90% points. Its count includes its share of the bonds, so a formally empty shell has one too.", "Energies are from the Fermi level, and states are counted down to −12 eV, or −17 for Ge 4s and Ge 4p. A shell may have gaps between its marks, so its centre is a mean and needn't be a level. Weight in a distant band can pull a mark far out, and the centre too.", "Densities of states are of both spins, and are converged to about 5%, except beside narrow peaks and in dips. Those at the Fermi level are averaged over about 0.1 eV, so beside a steep edge they take in its tail.", "The rest of the states lies in shells that aren't named, such as most elements' outer s, or in no orbital, as between the atoms. Most metals' empty p shells aren't projected on, so their neighbours' counts and shares take in part of that weight."], "values": {"filled_shells": {"Rh 4d": {"electrons_per_atom": 8.5, "centre_eV": -3.09, "lower_mark_eV": -5.3, "upper_mark_eV": -1.3}, "Ge 4s": {"electrons_per_atom": 1.4, "centre_eV": -9.56, "lower_mark_eV": -11.6, "upper_mark_eV": -4.4}, "Ge 4p": {"electrons_per_atom": 2.8, "centre_eV": -4.23, "lower_mark_eV": -7.3, "upper_mark_eV": -1.2}}, "states_at_the_fermi_level_per_eV_per_atom": 0.45, "mean_states_per_eV_per_atom_in_ranges_from_the_fermi_level": {"−1.5 to 0 eV": 0.4, "−0.3 to 0 eV": 0.41, "0 to 0.3 eV": 0.38, "0 to 1.5 eV": 0.36}, "shares_at_the_fermi_level_percent": {"Rh 4d": 54, "Ge 4p": 30, "Ge 4s": 5, "the rest": 11}, "states_at_the_fermi_level_per_eV_per_atom_of_its_element": {"Rh 4d": 0.61, "Ge 4s": 0.052, "Ge 4p": 0.33}}, "structure": {"cell": {"a": 4.676, "b": 4.3, "c": 8.218, "beta": 102.69}, "sites": [["Mg", "2e", 0.1691, 0.25, 0.2683], ["Rh", "2e", 0.1228, 0.25, 0.902], ["Rh", "2e", 0.7377, 0.25, 0.5266], ["Ge", "2e", 0.2833, 0.25, 0.6376], ["Ge", "2e", 0.6536, 0.25, 0.9678]], "relaxed_in": "r²SCAN", "starting_structure": "a calculated one from the Alexandria database"}, "ground_state": {"method": "r²SCAN", "program": "our DFT code", "energy_above_hull_meV_per_atom": 73, "magnetic_order": "none"}, "notes_on_the_results": {"notes": ["Within 1.5 eV of the Fermi level the density of states, per eV and atom and averaged over about 0.1 eV, is highest (0.72) at the lower end of that range. Within 1.5 eV of the Fermi level it is lowest (0.23) at −0.40 eV."]}, "run_times": {"this_property": ["Our DFT code, r²SCAN single point with density of states (10 atoms, 320 k-points, 1,800-point k-mesh for the density of states): 42 s on 16 vCPUs (AMD EPYC)."]}}